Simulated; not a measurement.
{"formula": "Sc2FeZnC", "space_group": "P4/mmm", "property": "surface energy and work function", "of": {"face": "(1 0 0)", "terminations": ["ScFeC, with ScZn at 2.28 Å beneath it as cut", "ScZn, with ScFeC at 2.28 Å beneath it as cut"]}, "method": {"name": "r²SCAN on a slab", "program": "dft", "known_error": "In our r²SCAN tests on four faces of Fe and Ni, work functions were 0.25 to 1.0 eV too low, and Fe's mean surface energy matched measurement; other magnets' are untested."}, "notes": ["The slab was started in the crystal's magnetic order, and no other was tried at the face.", "The surface stress is rough: in our test on one face of a metal, it went from 0.8 to 1.9 N/m with the mesh and the thickness.", "The moments are sizes, for each element's outermost atoms, however deep those lie. Each is within a sphere whose radius is about 0.4 of its atom's shortest bond, so a change in that bond at the face changes the value by that alone.", "The slab's two sides differ, so its energy and stress are their means, and any pair of numbers is in the order of the terminations.", "The slab is bare and stoichiometric. A learned potential (PET-OMat) chose its cut and starting positions, from which r²SCAN relaxed it, with its middle held. A reconstruction may have been missed, and no other thickness was tried.", "The remaining notes are on the crystal's structure and ground state.", "r²SCAN puts the magnetic metals Cr, Fe and Co too low in energy beside many of their compounds, so one that has been made can seem unstable, most of all where that element is among its competing phases.", "r²SCAN can give a metal moments that are too large, or that the real one lacks, and can choose the wrong order."], "caution": "Some of these results are doubtful; see the notes after them.", "values": {"mean_surface_energy_J_per_m2": 1.52, "work_function_eV": [3.49, 3.45], "mean_tensile_surface_stress_averaged_over_directions_N_per_m": 1.3, "outer_atoms_move_out_from_slab_middle_A": [{"Sc": 0.1, "Fe": -0.18, "C": 0.0}, {"Sc": -0.04, "Zn": -0.19}], "moment_within_spheres_of_topmost_atoms_μB": [{"Fe": 2.0}, {"Fe": 1.88}], "their_moment_within_spheres_in_the_crystal_μB": [{"Fe": 1.84}, {"Fe": 1.84}]}, "structure": {"cell": {"a": 4.556, "c": 3.685}, "sites": [["Sc", "2e", 0, 0.5, 0.5], ["Fe", "1a", 0, 0, 0], ["Zn", "1c", 0.5, 0.5, 0], ["C", "1b", 0, 0, 0.5]], "relaxed_in": "r²SCAN", "starting_structure": "a calculated one from the Open Quantum Materials Database", "slab": {"atoms": 30, "thickness_A": 13.7, "surface_cell": {"a": 4.56, "b": 7.37, "gamma": 90.0}}}, "ground_state": {"method": "r²SCAN", "program": "dft", "energy_above_hull_meV_per_atom": 45, "magnetic_order": "antiferromagnetic"}, "notes_on_the_results": {"notes": ["The final run leaves forces of up to 0.26 eV/Å, so the slab isn't fully relaxed.", "The final run lies 0.02 J/m² above the end of the relaxation, so it may be in another state of its spins or orbitals, in which the atoms weren't relaxed.", "The cut breaks 11.9 Fe–Zn (3.22 Å), 11.9 Sc–Fe (2.93 Å), 11.9 Sc–Sc (3.22 Å), 11.9 Sc–Zn (2.93 Å) and 6.0 Sc–C (2.28 Å) bonds per nm², for the two new faces together."]}, "run_times": {"this_property": ["The learned potential PET-OMat, first guess at the structure, which DFT may not use (10 atoms): 8 s on 4 vCPUs (Intel Xeon).", "The learned potential PET-OMat, screening and relaxations of candidate slabs, 3 runs (at most 96 atoms): from 69 s (1 face) to 3.8 min (12 faces) on 16 vCPUs (AMD EPYC), summing to 6.6 min.", "r²SCAN relaxation in a fixed cell, 5 runs (spin-polarised, cell with vacuum): from 52 s (20 atoms, 64 k-points, 5 steps) to 1.9 min (40 atoms, 30 k-points, 5 steps) on 16 vCPUs (AMD EPYC), summing to 8.0 min.", "r²SCAN single point, 9 runs (spin-polarised): from 18 s (10 atoms, 1,296 k-points) to 2.8 min (30 atoms, 96 k-points, cell with vacuum) on 16 vCPUs, summing to 13 min.", "Together these used 7.5 vCPU-hours.", "These runs were for 5 cuts of its faces together."]}}